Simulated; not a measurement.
{"formula": "Ra2ScPaO6", "space_group": "Fm-3m", "property": "band gap", "method": {"name": "HSE06, without phonons or spin–orbit coupling, but for the values that name the coupling", "program": "dft", "known_error": "In our three tests on gaps that end in an empty f level, HSE06 without spin–orbit coupling lay 0 to 1.1 eV above the measured optical gap."}, "notes": ["The change that spin–orbit coupling makes to the gap is from HSE06 made self-consistent with it.", "The remaining notes are on the crystal's structure and ground state.", "Nearly all the compounds of Ra from which the hull is built are copies of like elements' compounds, so a missing competing phase is likelier than usual.", "Few compounds of Pa have been made, so a missing competing phase is likelier than usual."], "structure": {"cell": {"a": 8.638}, "sites": [["Ra", "8c", 0.25, 0.25, 0.25], ["Sc", "4a", 0, 0, 0], ["Pa", "4b", 0.5, 0.5, 0.5], ["O", "24e", 0.2473, 0, 0]], "relaxed_in": "r²SCAN", "starting_structure": "a guess, made by putting other elements into another crystal's structure, with its cell estimated from like compounds, by learned potentials and a fit to DFT's volumes"}, "values": {"band_gap_eV": 5.34, "gap_type": "indirect", "valence_top_at": "W", "conduction_bottom_at": "L", "least_direct_gap_eV": 5.4, "least_direct_gap_at": "W", "band_gap_with_spin_orbit_eV": 5.04, "least_direct_gap_with_spin_orbit_eV": 5.11}, "ground_state": {"method": "r²SCAN", "program": "dft", "energy_above_hull_meV_per_atom": 0, "band_gap_eV": 3.74, "band_gap_with_spin_orbit_eV": 3.45, "magnetic_order": "none"}, "run_times": {"this_property": ["HSE06 single point with band energies, 2 runs (10 atoms, 3×3×3 k-mesh): 39 s (bands at 2 k-points) and 2.1 min (bands at 4 k-points) on 16 vCPUs (Intel Xeon).", "HSE06+SOC single point with band energies (10 atoms, 3×3×3 k-mesh, bands at 2 k-points): 5.1 min on 32 vCPUs (Intel Xeon).", "Together these used 3.4 vCPU-hours."]}}